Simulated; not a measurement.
{"formula": "Ca2CrH6", "space_group": "Fm-3m", "property": "magnetic ground state among collinear orders", "method": {"name": "r²SCAN", "program": "dft", "known_error": "On metals of V to Ni other than oxides and halides in our tests, it told rightly whether a magnet has a net moment or is an antiferromagnet in 82 of 96, made strong magnets' net moments 14% too large on average, and gave moments to 13 of 22 that have no magnetic order. Its competing phases and elements may have used any of our builds. Put on one zero, their energies agreed within 0.13 meV per atom in nine of ten, but about one magnetic run in fifty ended in another state."}, "notes": ["The moments are spins alone, and a site's is that within a sphere whose radius is about 0.4 of its atom's shortest bond.", "r²SCAN can give a metal moments that are too large, or that the real one lacks, and can choose the wrong order.", "r²SCAN puts the magnetic metals Cr, Fe and Co too low in energy beside many of their compounds, so this crystal's energy above the hull may be too high."], "caution": "Some of these results are doubtful; see the notes after them.", "structure": {"cell": {"a": 7.189}, "sites": [["Ca", "8c", 0.25, 0.25, 0.25], ["Cr", "4a", 0, 0, 0], ["H", "24e", 0.2383, 0, 0]], "relaxed_in": "r²SCAN", "starting_structure": "a calculated one, made by putting other elements into a structure from the Materials Project or the Crystallography Open Database and relaxing it with the learned potential PET-OMat"}, "values": {"magnetic_order": "ferromagnetic", "kind_of_order_is_decided_in_this_method": true, "net_moment_μB_per_formula_unit": 2.0, "magnetisation_T": 0.25, "site_moments_μB": {"Cr": 1.4}, "spin_polarisation_at_fermi_level_percent": -100, "whole_band_gap_of_the_insulating_spin_eV": 2.16, "list_of_orders_from_another_structure_or_filling": [{"order": "parallel spins", "energy_meV_per_magnetic_atom": 0}, {"order": "spins opposed in 1/4 of the Cr–Cr pairs at 5.09 Å and half at 7.19 Å", "energy_meV_per_magnetic_atom": 17.8}, {"order": "spins opposed in 2/3 of the Cr–Cr pairs at 5.09 Å and none at 7.19 Å", "energy_meV_per_magnetic_atom": 22}, {"order": "spins opposed in half of the Cr–Cr pairs at 5.09 Å and all at 7.19 Å", "energy_meV_per_magnetic_atom": 40}]}, "ground_state": {"method": "r²SCAN", "program": "dft", "energy_above_hull_meV_per_atom": 8}, "notes_on_the_results": {"notes": ["By their coarse meshes of k-points, the list's energies can be several meV off.", "The runs in the list of orders had another structure, spin state or filling of the orbitals than the ground state, so their energies don't measure the coupling of its spins.", "The polarisation is averaged over about 0.1 eV, and is negative since it favours the minority spin.", "This is the lowest state found from nine collinear starts. The list's distances and energies, per Cr, are from rougher runs with fewer k-points, on the structure to which parallel spins first relaxed. With the two compared states relaxed and with the full k-points, the best other state (spins opposed in 2/3 of the pairs at 5.09 Å and none at 7.19 Å) lies 7.7 meV per Cr higher. The list leaves out further states, from +81 up.", "Parallel spins gain 21 meV per Cr by a distortion that changes the crystal's symmetry, to which an opposed order led, and the comparison allows for that.", "A distortion to a lower symmetry strains the crystal by up to 2.0% and shifts atoms by up to 0.04 Å, which is averaged out in the structure that is given.", "It is a half-metal, with its gap in the majority spin."]}}